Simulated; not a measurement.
{"reaction": "VCp2 + NH3 → VCp(NH2) + CpH", "what": "Exchange of Cp in bis(cyclopentadienyl)vanadium with NH3, in the gas", "ligands": {"Cp": "cyclopentadienyl", "NH2": "amido"}, "about": "Each species is calculated as one uncharged molecule in vacuum, in its lowest form found, whatever its form in a real solid, liquid or vapour. Molecules are chosen to fill series, and some have never been made.", "series": ["Exchange of Cp in MCp2 with NH3, in the gas", "Exchange of Cp in VCp2 with a co-reactant, in the gas"], "method": {"program": "The DFT code, in Gaussian basis sets, with all electrons and scalar relativity (X2C).", "structures": "Shapes, conformers and spins were searched with the learned potential OrbMol-v2. The lowest few of each spin were then relaxed in PBE0-D3(BJ), which also gave the harmonic vibrations. That used x2c-TZVPPall on C and H, and the energies' basis on other atoms.", "energies": "Single points on those structures, each with a search for lower electronic states, in x2c-TZVPPall (quadruple zeta from K on) with added diffuse functions, and with no counterpoise correction. Open shells are unrestricted, and so is a singlet where that lowers it. Each species has the spin that is lowest in ωB97M-V, which is the main method. ωB97M(2) is a double hybrid. Its second-order term can fail badly for a partly filled d shell, above all in the first row.", "CCSD(T)": "On restricted Hartree–Fock orbitals, in x2c-TZVPPall, plus MP2's change on going to x2c-QZVPPall with added diffuse functions. Hf to Hg instead have cc-pwCVTZ-PP and cc-pwCVQZ-PP, with core potentials. The valence is correlated, with any shells just under it, and the rest is frozen. It isn't extrapolated to a complete basis.", "thermal_terms": "An ideal gas at 1 bar, of rigid rotors with PBE0-D3(BJ)'s unscaled harmonic vibrations. The entropy of modes under about 100 cm⁻¹ is damped by Grimme's formula. Only one conformer counts, so entropies and free energies of floppy molecules are rough. All the methods share these terms, and the spin–orbit shift.", "charges_and_bond_orders": "Intrinsic charges and spin populations come from the DFT code's own form of intrinsic atomic orbitals, and bond orders are Wiberg–Mayer indices in similar orbitals.", "spin_orbit_coupling": "Only degenerate radicals' first-order lowering is counted, from their PBE0 orbitals, or for a free atom from the DFT code's built-in PBE atom."}, "check_against_measurements": "This reaction counts as unchecked, as the check had too few cases like it. On 30 measured exchange enthalpies (nearly all the mean, per ligand, of replacing all of a centre's halides, methyls or hydrides with HF or water), ωB97M-V is off by a mean of 5 kJ/mol (11%), and passes the marks that were set beforehand.", "check_of_the_search": "Of 139 random reactions that were searched again, with 2.5 times the effort and other random starts, 0 of 263 species and 2 of 32 saddles came out over 4 kJ/mol lower. The largest fall in a barrier was 41 kJ/mol (13%). The reaction enthalpies moved by a mean of 0.1 kJ/mol (0.04%). That leaves out 1 whose repeat hadn't ended.", "products_less_reactants": {"enthalpy_at_298_K_kJ_per_mol": {"ωB97M-V": 191.8, "PBE0-D3(BJ)": 190.2, "r²SCAN-D4": 189.0, "ωB97M(2)": 201.3, "CCSD(T)": 192.2}, "agreement": "The 5 values agree on its sign. They span 12 kJ/mol, or 6% of ωB97M-V's.", "its_parts_kJ_per_mol": {"ωB97M-V electronic energy": 198.3, "spin–orbit shift": 0.0, "PBE0-D3(BJ) zero-point energy": -6.4, "heating to 298 K": -0.1}, "PBE0-D3(BJ)_entropy_at_298_K_J_per_mol_K": 73, "ωB97M-V_Gibbs_energy_at_1_bar_kJ_per_mol": {"298 K": 170, "500 K": 155, "700 K": 140}, "D3(BJ)_dispersion's_part_of_PBE0's_value_kJ_per_mol": 9.5}, "barrier": {"path": "One step, in the reactant's spin, in which one molecule of the co-reactant binds to the centre, and passes a hydrogen to the leaving ligand's donor atom. No other mechanism was searched, and one may be faster. Any complex of the two reactants isn't calculated here. Where a Lewis acid meets a base such as NH3 or H2O, the barrier from their complex can be higher by 100 kJ/mol or more.", "search": "It's the lowest found in 24 tries with the learned potential OrbMol-v2, refined in PBE0-D3(BJ). It was followed downhill to both sides in PBE0-D3(BJ) too.", "check_against_measurements": "This kind of step is unchecked, as the check had no such case. A check on 9 measured activation energies (of β-hydride elimination from alkyls of B, Al and Ga, and of the decay of SiH4, Si2H6 and GeH4) missed its marks, as only 5 gave a saddle in PBE0. With ωB97M-V added for such saddles, 9 of the same cases give one, and ωB97M-V is off by a mean of 10 kJ/mol (6.3%), and most on Si2H6, whose saddle lies under its products. Its changes between like molecules are 83% off, and too few are clear for a verdict.", "notes": ["In enthalpy the saddle lies below the separate products, so parting those takes more than this barrier."], "from_the_separate_reactants_to_the_saddle_without_tunnelling": {"enthalpy_at_298_K_kJ_per_mol": {"ωB97M-V": 165.7, "PBE0-D3(BJ)": 150.6, "r²SCAN-D4": 134.7, "ωB97M(2)": 170.2, "CCSD(T)": 165.6}, "agreement": "The 5 values agree on its sign. They span 35 kJ/mol, or 21% of ωB97M-V's.", "its_parts_kJ_per_mol": {"ωB97M-V electronic energy": 176.7, "spin–orbit shift": 0.0, "PBE0-D3(BJ) zero-point energy": -8.6, "heating to 298 K": -2.4}, "PBE0-D3(BJ)_entropy_at_298_K_J_per_mol_K": -118, "ωB97M-V_Gibbs_energy_at_1_bar_kJ_per_mol": {"298 K": 201, "500 K": 226, "700 K": 251}, "D3(BJ)_dispersion's_part_of_PBE0's_value_kJ_per_mol": -14.0}, "saddle_in_PBE0-D3(BJ)": {"imaginary_wavenumber_cm⁻¹": 605, "breaking": [{"bond": "N–H", "length_Å": 1.631, "order": 0.23}, {"bond": "V–C", "length_Å": 3.001, "order": 0.0}], "forming": [{"bond": "C–H", "length_Å": 1.204, "order": 0.62}, {"bond": "V–N", "length_Å": 2.048, "order": 0.57}], "moving_hydrogen's_intrinsic_charge_e": 0.24, "centre's_intrinsic_charge_e": 1.07, "atoms_Å": "V 0.000 0.000 0.000; C 2.313 1.866 0.415; C 1.691 1.461 1.681; C 1.634 0.091 1.755; C 2.259 -0.455 0.567; C 2.677 0.592 -0.218; H 3.033 2.683 0.414; H 1.300 2.146 2.419; H 1.238 -0.490 2.575; H 2.410 -1.506 0.367; H 3.181 0.501 -1.170; C -0.650 -2.016 -0.841; C -0.642 -2.138 0.568; C -1.590 -1.227 1.085; C -2.193 -0.554 0.000; C -1.611 -1.044 -1.194; H -0.027 -2.568 -1.528; H -0.013 -2.797 1.146; H -1.812 -1.067 2.130; H -2.953 0.210 0.068; H -1.846 -0.716 -2.194; N -0.082 1.846 -0.883; H 1.367 2.224 -0.236; H -0.863 2.442 -0.631; H -0.040 1.870 -1.896"}}, "rates": {"method": "Transition-state theory for this one path, with no tunnelling or recrossing, for a free precursor molecule in 100 Pa of the co-reactant. It's capped where the step or its reverse would outrun the collisions of hard spheres 5 Å across. Where the two bind by over about 90 kJ/mol, most of the precursor can be held as their complex, and reacts more slowly than this. It's the forward rate alone, in the high-pressure limit, so a small molecule at a reactor's pressure can be far slower, and a surface far faster. The rates aren't checked against measurements, and an error of 10 kJ/mol changes one 8-fold at 300 °C. The methods share their entropies, whose error can be tenfold too, and isn't in the spread.", "200 °C": {"log10_of_the_rate_per_s": {"ωB97M-V": -14.6, "PBE0-D3(BJ)": -12.9, "r²SCAN-D4": -11.2, "ωB97M(2)": -15.1, "CCSD(T)": -14.6}, "spread_across_methods_in_powers_of_ten": 3.9, "in_ωB97M-V": {"set_by": "the saddle", "ΔH_kJ_per_mol": 167, "log10_of_the_prefactor_of_exp(−ΔH/RT)_per_s": 3.8}}, "300 °C": {"log10_of_the_rate_per_s": {"ωB97M-V": -11.3, "PBE0-D3(BJ)": -10.0, "r²SCAN-D4": -8.5, "ωB97M(2)": -11.8, "CCSD(T)": -11.3}, "spread_across_methods_in_powers_of_ten": 3.2, "in_ωB97M-V": {"set_by": "the saddle", "ΔH_kJ_per_mol": 168, "log10_of_the_prefactor_of_exp(−ΔH/RT)_per_s": 4.0}}, "400 °C": {"log10_of_the_rate_per_s": {"ωB97M-V": -9.1, "PBE0-D3(BJ)": -7.9, "r²SCAN-D4": -6.7, "ωB97M(2)": -9.4, "CCSD(T)": -9.0}, "spread_across_methods_in_powers_of_ten": 2.8, "in_ωB97M-V": {"set_by": "the saddle", "ΔH_kJ_per_mol": 169, "log10_of_the_prefactor_of_exp(−ΔH/RT)_per_s": 4.1}}}, "species": [{"species": "VCp2", "name": "bis(cyclopentadienyl)vanadium", "formula": "C10H10V", "spin": "quartet", "⟨S²⟩_in_ωB97M-V": 3.766, "spins_tried": ["doublet", "quartet"], "electronic_energies_of_other_low_spins_over_this_one_kJ_per_mol": {"broken-symmetry doublet (a mixture of spins, with ⟨S²⟩ = 1.75 in ωB97M-V)": {"ωB97M-V": 72.5, "PBE0-D3(BJ)": 69.2, "r²SCAN-D4": 63.6, "ωB97M(2)": 70.8}}, "starts_relaxed": {"by the learned potential": 38, "by DFT, until clearly higher": 2}, "in_PBE0-D3(BJ)": {"bonds_to_the_centre": [{"ligand": "Cp", "count": 2, "binds": "by 5 of its 5 possible donor atoms", "distances_Å": {"V–C": [2.267, 2.267, 2.267, 2.268, 2.268]}, "sum_of_those_bonds'_orders": 1.17, "ligand's_intrinsic_charge_e": -0.5}], "angles_degrees": {"Cp–V–Cp": [180]}, "centre's_charge_e": {"intrinsic": 1.01, "Bader": 1.24}, "centre's_intrinsic_spin_population": 2.94, "dipole_moment_D": 0.0, "highest_filled_level_eV": -5.4, "orbital_gap_eV": 4.85, "zero_point_energy_kJ_per_mol": 442.9, "entropy_at_298_K_J_per_mol_K": 387, "strongest_harmonic_infrared_bands_[cm⁻¹,km/mol]": [[391, 8], [800, 218], [1034, 63], [1152, 8], [3253, 12]], "atoms_Å": "V 0.000 0.000 0.000; C 1.596 1.581 -0.312; C 1.016 1.784 0.963; C 1.286 0.642 1.753; C 2.033 -0.267 0.967; C 2.224 0.313 -0.309; H 1.564 2.271 -1.140; H 0.463 2.656 1.276; H 0.975 0.490 2.775; H 2.390 -1.235 1.284; H 2.754 -0.134 -1.137; C -1.046 -1.292 -1.542; C -1.225 -1.889 -0.272; C -1.968 -0.993 0.531; C -2.249 0.158 -0.242; C -1.679 -0.027 -1.524; H -0.517 -1.725 -2.378; H -0.856 -2.857 0.031; H -2.267 -1.157 1.555; H -2.800 1.025 0.088; H -1.716 0.676 -2.342"}}, {"species": "NH3", "name": "ammonia", "formula": "H3N", "smiles": "N", "spin": "singlet"}, {"species": "VCp(NH2)", "name": "amido(cyclopentadienyl)vanadium", "formula": "C5H7NV", "spin": "quartet", "⟨S²⟩_in_ωB97M-V": 3.765, "spins_tried": ["doublet", "quartet"], "electronic_energies_of_other_low_spins_over_this_one_kJ_per_mol": {"broken-symmetry doublet (a mixture of spins, with ⟨S²⟩ = 1.74 in ωB97M-V)": {"ωB97M-V": 71.0, "PBE0-D3(BJ)": 70.4, "r²SCAN-D4": 63.5, "ωB97M(2)": 71.7}}, "starts_relaxed": {"by the learned potential": 38, "by DFT, until clearly higher": 2}, "in_PBE0-D3(BJ)": {"bonds_to_the_centre": [{"ligand": "Cp", "count": 1, "binds": "by 5 of its 5 possible donor atoms", "distances_Å": {"V–C": [2.249, 2.261, 2.269, 2.283, 2.285]}, "sum_of_those_bonds'_orders": 1.23, "ligand's_intrinsic_charge_e": -0.49}, {"ligand": "NH2", "count": 1, "distances_Å": {"V–N": 1.908}, "bond_order": 0.89, "relaxed_force_constant_N_per_m": 274, "ligand's_intrinsic_charge_e": -0.48}], "angles_degrees": {"Cp–V–N": [169]}, "centre's_charge_e": {"intrinsic": 0.97, "Bader": 1.26}, "centre's_intrinsic_spin_population": 3.04, "dipole_moment_D": 0.4, "highest_filled_level_eV": -5.32, "orbital_gap_eV": 4.44, "zero_point_energy_kJ_per_mol": 283.3, "entropy_at_298_K_J_per_mol_K": 380, "strongest_harmonic_infrared_bands_[cm⁻¹,km/mol]": [[471, 96], [642, 118], [811, 123], [1033, 40], [1535, 39]], "atoms_Å": "V 0.000 0.000 0.000; C -0.160 -1.930 -1.145; C -0.006 -0.887 -2.089; C -1.131 -0.039 -1.986; C -1.983 -0.558 -0.984; C -1.384 -1.727 -0.464; H 0.536 -2.737 -0.972; H 0.829 -0.756 -2.759; H -1.305 0.855 -2.565; H -2.921 -0.130 -0.664; H -1.784 -2.350 0.322; N 1.093 0.698 1.400; H 1.781 0.252 1.988; H 1.052 1.670 1.681"}}, {"species": "CpH", "name": "cyclopentadiene", "formula": "C5H6", "smiles": "C1=CCC=C1", "spin": "singlet"}], "run_times": ["search over shapes, conformers and spins, with the learned potential OrbMol-v2, 4 runs (4 to 21 atoms): 11 to 138 s each on 4 vCPUs (AMD EPYC, Intel Xeon).", "PBE0-D3(BJ) relaxations and vibrations, in the DFT code, 2 runs (14 to 21 atoms): 697 to 2,083 s each on 8 vCPUs (AMD EPYC).", "single points in four functionals, with PBE0's charges and bond orders, in the DFT code, 4 runs (14 to 21 atoms): 254 to 1,426 s each on 8 vCPUs (AMD EPYC).", "PBE0-D3(BJ) relaxations and vibrations, in the DFT code, 2 runs (4 to 11 atoms): 7 to 23 s each on 4 vCPUs (AMD EPYC).", "single points in four functionals, with PBE0's charges and bond orders, in the DFT code, 2 runs (4 to 11 atoms): 15 to 40 s each on 4 vCPUs (AMD EPYC).", "CCSD(T) in a triple-zeta basis, and MP2 in a quadruple-zeta one, in the DFT code (21 atoms): 99 s on one H200.", "CCSD(T) in a triple-zeta basis, and MP2 in a quadruple-zeta one, in the DFT code (4 atoms): 3 s on 4 vCPUs (AMD EPYC).", "CCSD(T) in a triple-zeta basis, and MP2 in a quadruple-zeta one, in the DFT code (14 atoms): 1,152 s on 16 vCPUs (AMD EPYC).", "CCSD(T) in a triple-zeta basis, and MP2 in a quadruple-zeta one, in the DFT code (11 atoms): 24 s on 8 vCPUs (AMD EPYC).", "search for the saddle point, with the learned potential OrbMol-v2 (25 atoms): 1,162 s on 4 vCPUs (AMD EPYC).", "PBE0-D3(BJ) saddle search and vibrations, in the DFT code (25 atoms): 1,201 s on 16 vCPUs (AMD EPYC).", "single points in four functionals, with PBE0's charges and bond orders, in the DFT code (25 atoms): 555 s on 16 vCPUs (AMD EPYC).", "CCSD(T) in a triple-zeta basis, and MP2 in a quadruple-zeta one, in the DFT code (25 atoms): 182 s on one H100."]}